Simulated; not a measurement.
{"property": "capture of carriers at a defect's level", "host": "monoclinic HfO₂", "formula": "HfO2", "space_group": "P2_1/c", "defect": "In on a site of Hf next to N on a site of O", "symbol": "In_Hf–N_O", "level": "(-1/-2)", "lies_on": "site 2 of O's 2 kinds (3 Hf at a mean 2.08 Å in the crystal)", "method": "Every value is calculated by DFT, and not measured, in our plane-wave PAW DFT code. Each is under its method's name: the screened hybrid HSE06; DD-r²SCAN, which is r²SCAN with a share of 1/ε∞ = 0.22 of unscreened exact exchange; the middle-range hybrid HISS; or plain r²SCAN, whose gap is too narrow. The cell has 144 sites, on r²SCAN's lattice, with one mean-value k-point and smooth cutoffs centred on 510 eV (HSE06 and HISS) and 540 eV (DD-r²SCAN and r²SCAN). Each charge's start came from a search of many sites, shapes and spins in r²SCAN and HSE06, on an earlier build. HSE06 relaxed those starts. To find two states that a downhill path joins, one charge's structure is then given the other charge and relaxed. Each method relaxed both states at those spins, and followed each along the line through the minima, with closed shells kept unpolarised. Lower electronic states were searched for at both minima's structures, and not at the other points. The points take a looser SCF tolerance than the default, which moved a test's energy by under 0.2 meV. Where the carrier leaves its orbital on the defect, the difference of the two curves is extended as a straight line. Levels have Kumagai and Oba's correction (Phys. Rev. B 89, 195205), and count from that method's own band edges. The ions beyond the cell are added, as a second vibration that a point charge displaces, to the relaxation energies, Huang–Rhys factors, light, barriers and cross-sections. Cross-sections follow Alkauskas, Yan and Van de Walle (Phys. Rev. B 90, 075202), on each method's anharmonic curves. All take HSE06's electron–phonon coupling with the bands within 26 meV of the edge, uncorrected for the cell's charge, and a point charge's Sommerfeld factor at HSE06's harmonic mean mass. That analysis is by our own code. There is no spin–orbit coupling, dispersion term, vibrational entropy or narrowing of the gap by vibrations.", "lab_check": {"result": "This kind missed most of the marks that were set before it was compared with measurements. Only its levels passed. The figures are HSE06's, mostly for Si, Ge and GaN, and no gate oxide or silicon nitride was checked.", "levels": "Passed in HSE06 and DD-r²SCAN, and missed in the other two. 55 of 57 were found, and missed by 0.13 eV on average (10% of the gap), and by up to 0.67. DD-r²SCAN's missed by 0.13, HISS's by 0.18 and r²SCAN's by 0.28. Differences within a host missed by 0.14 eV, which is 90% of their mean size, though those over 0.2 eV had the right sign in 93% of pairs. The only three in oxides (Ga₂O₃ and ZnO) were all about 0.4 eV too shallow (34 to 71% of their depth). HSE06's gaps of GaN and AlN are 8% too narrow, and the other hybrids' 5 to 16% too wide. Oxides' gaps may be further off.", "relaxation_energies": "Missed. 20 were too large by 0.17 eV on average (53% of the measured mean), as an offset and not a factor, and the other hybrids' were larger still. In GaN about 0.07 eV of that comes from how the measured ones are defined. Changes within a host were good to 28%, and those over 0.1 eV had the right sign in 96% of pairs. Ten phonon energies were 37% too low, largely as they leave out the ions beyond the cell.", "light": "Missed. All 16 energies were too low, by 0.45 eV on average (17%; DD-r²SCAN's missed by 12% and HISS's by 11%) and by up to 1.3 in ZnO, though changes over 0.2 eV within a host all had the right sign. Ten widths in GaN were within 11% on average, but their order was unreliable.", "cross_sections": "Missed badly. 30 of 44 got a value. The 16 that release under three times their relaxation energy were off by a median factor of 10, and by up to 10⁵. The other 14 were off by a median factor of about 6,000, and by up to 10¹⁰ or more, nearly all too low, as were all 7 at attractive centres.", "barriers": "Missed. The cross-sections' own had a value for only 11, which missed by 0.02 eV on average, or as much as their size. Of the 16 classical barriers on the curves, 8 were under 0.1 eV, and the rest were 0.12 to 2.3 eV. So a high barrier or a small cross-section here doesn't show that the real capture is slow."}, "known_error": "A random sample, of 69 levels of 25 defects, was repeated in HSE06 in a cell about twice as large, at one k-point. In gaps over 2 eV the levels moved by 0.3% of the gap on average, the relaxation energies by 1.5% of their mean and the barriers by 5% of theirs. In narrower gaps those were 1.3%, 7% and 27%, the last mostly in a few cases. Cross-sections typically moved under twofold, but at worst by over 10⁵ (in Ge). By the later, fuller set of those repeats, about one in nine distances between the minima, and one in seven Huang–Rhys factors, moved by 10% or more. Searching 26 crossings in all coordinates changed their barriers by about 20% of their mean, and lowered 5 by over 0.1 eV. In a small cell, VASP's HSE06 repeated 172 sums of the two relaxation energies to 0.3% of their mean in the wider gaps, and to 0.5% in the narrower. In one more it ended in another electronic state, and was 55% higher. A barrier that rests on an extended curve is rough. Searching 61 defects again, with three times the random moves, found a lower state at 7 of their 183 stable charges (4%).", "definitions": "Q is the mass-weighted distance along the straight line from the higher charge's minimum (x = 0) to the lower's (x = 1). A charge's relaxation energy is its energy at the other's structure above its own minimum. Its phonon energy is from the cell's curvature along Q about that minimum, and its Huang–Rhys factor counts the phonons in its relaxation. A barrier on the curves is the least classical energy at which the two states meet, with the carrier at its band's edge. Tunnelling or a crossing off the line can make a real activation energy far lower, and a repulsive centre's field adds to it. Marcus's is (released − λ)²/4λ, for the mean relaxation energy λ, where the two are within twofold. A capture is inverted if it releases more than the final charge's relaxation energy. Light's energies are vertical ones, between the level and that band's edge. They're given where they lie in the gap and both charges keep the carrier on the defect, and don't show that it glows. A width is at half height, for a Gaussian. It takes one vibration along the line for all those in the cell, and so is narrower than they would give wherever soft and stiff ones both take part. A cross-section is for direct capture by many phonons alone, into one final structure, and is the coefficient over √(3kT/m), with the density-of-states mass. It leaves out capture through excited or hydrogen-like states, other vibrations, Auger capture and light, so a real one can be far larger. The carrier is taken to be in its band, though many oxides trap holes by themselves. A host's atom between the sites, with an empty site beside it, has sometimes just swung aside by about 1 Å, with its bonds whole. A small v is a vacancy.", "notes_with_values_in_HSE06_unless_they_name_another_method": ["In this host HSE06 traps a hole with no defect, about 0.11 eV from its band's edge. So a defect binds one only by as much as its level is deeper than that.", "Some of these results are doubtful; see the notes after them."], "band_gap_eV": {"HSE06": 5.72, "DD-r²SCAN": 6.58, "HISS": 6.58, "r²SCAN": 4.59}, "level_above_valence_band_eV": {"HSE06": 2.7, "DD-r²SCAN": 3.25, "HISS": 3.43, "r²SCAN": 1.94}, "distance_between_the_minima_u½Å": {"HSE06": 2.94, "DD-r²SCAN": 2.96, "HISS": 2.95, "r²SCAN": 2.89}, "longest_move_of_an_atom_Å": {"HSE06": 0.16, "DD-r²SCAN": 0.16, "HISS": 0.16, "r²SCAN": 0.15}, "part_of_each_relaxation_energy_from_ions_beyond_the_cell_eV": 0.28, "states": [{"charge": -1, "net_spin_μB": 1, "structure_in_HSE06": "One In lies on a 7-fold site of Hf, with 1 N at 2.10 Å and 6 O at 2.10 to 2.51 Å. One N lies on a 3-fold site of O, with 1 In at 2.10 Å, 2 Hf at 2.10 to 2.16 Å and 2 O at 2.60 to 2.66 Å. Those two atoms are 2.10 Å apart.", "relaxation_energy_eV": {"HSE06": 1.21, "DD-r²SCAN": 1.26, "HISS": 1.32, "r²SCAN": 1.11}, "phonon_energy_meV": {"HSE06": 30, "DD-r²SCAN": 30, "HISS": 31, "r²SCAN": 29}, "Huang_Rhys_factor": {"HSE06": 35.0, "DD-r²SCAN": 36.0, "HISS": 37.0, "r²SCAN": 32.0}}, {"charge": -2, "net_spin_μB": 0, "structure_in_HSE06": "One In lies on a 7-fold site of Hf, with 1 N at 2.05 Å and 6 O at 2.11 to 2.53 Å. One N lies on a 3-fold site of O, with 2 Hf at 1.96 to 2.04 Å and 1 In at 2.05 Å. Those two atoms are 2.05 Å apart.", "relaxation_energy_eV": {"HSE06": 1.21, "DD-r²SCAN": 1.25, "HISS": 1.29, "r²SCAN": 1.13}, "phonon_energy_meV": {"HSE06": 31, "DD-r²SCAN": 31, "HISS": 32, "r²SCAN": 30}, "Huang_Rhys_factor": {"HSE06": 33.0, "DD-r²SCAN": 34.0, "HISS": 35.0, "r²SCAN": 32.0}}], "electron_capture": {"reaction": "In_Hf–N_O(-1) + e⁻ → In_Hf–N_O(-2)", "centre": "repulsive", "energy_released_eV": {"HSE06": 3.02, "DD-r²SCAN": 3.33, "HISS": 3.15, "r²SCAN": 2.64}, "Marcus's_barrier_eV": {"HSE06": 0.68, "DD-r²SCAN": 0.85, "HISS": 0.66, "r²SCAN": 0.51}, "emitted_light_eV": {"HSE06": 1.81, "DD-r²SCAN": 2.08, "HISS": 1.86, "r²SCAN": 1.51}, "its_width_at_0_K_eV": {"HSE06": 0.52, "DD-r²SCAN": 0.53, "HISS": 0.54, "r²SCAN": 0.51}, "absorbed_light_that_frees_the_carrier_eV": {"HSE06": 4.23, "DD-r²SCAN": 4.59, "HISS": 4.47, "r²SCAN": 3.75}, "direct_multiphonon_cross_section_at_300_K_cm²": {"HSE06": "under 1e-24", "DD-r²SCAN": "under 1e-24", "HISS": "under 1e-24", "r²SCAN": 5.1e-23}, "in_HSE06": {"coupling_eV_per_u½Å": 0.008, "coupling_taken_at": "In_Hf–N_O(-2)", "Sommerfeld_factor_at_300_K": 0.009}}, "hole_capture": {"reaction": "In_Hf–N_O(-2) + h⁺ → In_Hf–N_O(-1)", "centre": "attractive", "energy_released_eV": {"HSE06": 2.7, "DD-r²SCAN": 3.25, "HISS": 3.43, "r²SCAN": 1.94}, "barrier_rests_on_an_extended_curve_in": "HSE06, HISS and r²SCAN", "Marcus's_barrier_eV": {"HSE06": 0.46, "DD-r²SCAN": 0.8, "HISS": 0.87, "r²SCAN": 0.15}, "emitted_light_eV": {"HSE06": 1.49, "DD-r²SCAN": 1.99, "HISS": 2.11, "r²SCAN": 0.83}, "its_width_at_0_K_eV": {"HSE06": 0.53, "DD-r²SCAN": 0.54, "HISS": 0.56, "r²SCAN": 0.5}, "absorbed_light_that_frees_the_carrier_eV": {"HSE06": 3.91, "DD-r²SCAN": 4.5, "HISS": 4.72, "r²SCAN": 3.08}, "doubts_on_the_cross_section": "An attractive centre often captures much faster through its hydrogen-like states.", "direct_multiphonon_cross_section_at_300_K_cm²": {"HSE06": 5.9e-18, "DD-r²SCAN": 4.1e-21, "HISS": 1.4e-21, "r²SCAN": 9e-15}, "its_range_among_the_hybrids_in_decades": 3.6, "in_HSE06": {"coupling_eV_per_u½Å": 0.025, "coupling_taken_at": "In_Hf–N_O(-1)", "Sommerfeld_factor_at_300_K": 30.0, "coefficient_at_300_K_cm³_per_s": 3.9e-11, "cross_section_cm²": {"150 K": 1.2e-18, "450 K": 3.3e-17}, "its_activation_energy_near_300_K_eV": 0.1}}, "agreement_between_methods": {"the_level_lies": {"in the gap's lower half": "HSE06, DD-r²SCAN and r²SCAN", "in the gap's upper half": "HISS"}, "the_lower_barrier_on_the_curves_is": {"the hole's": "HSE06, DD-r²SCAN and r²SCAN", "the electron's": "HISS"}, "the_electron's_capture_is": {"inverted": "HSE06, DD-r²SCAN, HISS and r²SCAN"}, "the_hole's_capture_is": {"inverted": "HSE06, DD-r²SCAN, HISS and r²SCAN"}, "range_of_λ_among_the_hybrids_as_percent_of_its_mean": 7}, "atoms_in_HSE06": {"orbital_that_takes_the_carrier": "By Löwdin's projections at x = 0.5 and one k-point, which can make like atoms differ, it has 68% on N1 (mostly p) and 8% on Hf1 (mostly d), and 1% on the half of the atoms that is furthest from the defect.", "bonds_and_near_distances_that_change_most_Å_from_-1_to_-2": ["Hf1–O11 2.161 → 2.304", "Hf1–N1 2.102 → 1.963", "Hf1–O12 2.234 → 2.364", "Hf2–N1 2.161 → 2.038", "Hf2–O13 2.148 → 2.243", "Hf2–O10 2.245 → 2.327"], "columns": "atom | place at x = 0, in Å from the defect's middle | move to x = 1, in Å | moments at x = 0 and 1, in μB | Bader charges likewise", "nearest_atoms": ["In1 | -0.58 -0.79 0.38 | 0.04 0.04 -0.02 | 0.03 0.00 | 1.99 1.96", "N1 | 0.58 0.79 -0.38 | -0.06 0.06 0.02 | 0.76 0.00 | -1.22 -1.66", "Hf1 | 2.34 1.90 -0.10 | -0.14 -0.07 -0.01 | 0.04 0.00 | 2.72 2.65", "O1 | 1.22 -1.85 0.68 | -0.01 -0.03 0.02 | 0.01 0.00 | -1.34 -1.34", "Hf2 | -0.17 1.45 -2.30 | 0.04 -0.04 0.09 | 0.03 0.00 | 2.73 2.68", "O2 | -1.28 -2.20 -1.11 | 0.01 0.01 -0.01 | 0.00 0.00 | -1.39 -1.39", "O3 | -1.72 -2.32 1.56 | 0.01 0.01 -0.01 | 0.00 0.00 | -1.39 -1.39", "O4 | 0.16 -0.08 2.38 | -0.01 -0.04 0.04 | 0.01 0.00 | -1.35 -1.35", "O5 | -2.21 0.42 1.35 | -0.01 0.01 0.01 | 0.00 0.00 | -1.40 -1.40", "O6 | -1.84 0.41 -1.42 | -0.06 0.00 -0.01 | 0.00 0.00 | -1.39 -1.40", "O7 | 1.58 2.55 -2.01 | 0.00 -0.01 -0.02 | 0.01 0.00 | -1.36 -1.36", "O8 | 1.02 -0.06 -2.98 | 0.02 0.00 -0.06 | 0.03 0.00 | -1.35 -1.37", "O9 | 1.13 3.37 0.62 | 0.04 0.10 -0.02 | 0.03 0.00 | -1.36 -1.37", "O10 | -1.28 0.41 -3.95 | -0.01 -0.02 0.00 | 0.00 0.00 | -1.41 -1.41", "O11 | 3.90 3.02 -1.09 | 0.01 0.00 -0.02 | 0.00 0.00 | -1.41 -1.42", "O12 | 3.45 2.94 1.54 | 0.00 0.00 0.02 | 0.00 0.00 | -1.41 -1.41", "O13 | -0.82 2.94 -3.70 | 0.00 -0.01 0.00 | 0.00 0.00 | -1.41 -1.42"]}, "curves_in_HSE06": {"columns": "x | Q in u½Å | the cell's energy in eV above its own minimum, of In_Hf–N_O(-1) | of In_Hf–N_O(-2). Brackets mark a point that the curve leaves out, as one charge's electrons are changing their state there or before it, and a dash one that wasn't obtained.", "points": ["-1.68 | -4.94 | 2.606 | 6.112", "-1.24 | -3.64 | 1.403 | 4.334", "-0.81 | -2.38 | 0.600 | 2.895", "-0.39 | -1.15 | 0.139 | 1.743", "0.00 | 0.00 | 0.000 | 0.923", "0.25 | 0.73 | 0.057 | 0.528", "0.50 | 1.47 | 0.230 | 0.239", "0.75 | 2.20 | 0.521 | 0.061", "1.00 | 2.94 | 0.930 | 0.000", "1.38 | 4.05 | 1.782 | 0.148", "1.76 | 5.17 | (2.858) | 0.612", "2.14 | 6.28 | (3.740) | 1.414", "2.52 | 7.41 | – | 2.616"]}, "host_crystal": {"primitive_cell_Å": ["5.1136 0.0000 -0.0068", "0.0000 5.1816 0.0000", "-0.8647 0.0000 5.2237"], "supercell_matrix": [[-1, 2, -1], [1, 2, 1], [2, -1, -1]], "nearest_image_Å": 12.4, "means_over_directions_in_r²SCAN": {"optical_permittivity": 4.55, "static_permittivity": 17.6, "mean_longitudinal_optical_phonon_meV": 83}, "masses_of_one_band_and_valley_in_HSE06": {"electron": {"density_of_states": 1.6, "harmonic_mean": 1.3}, "hole": {"density_of_states": 3.1, "harmonic_mean": 2.7}}}, "notes_on_the_results": {"notes_with_values_in_HSE06_unless_they_name_another_method": ["In_Hf–N_O(-1) is never the lowest charge (a negative U), by at least 0.10 eV: +1 and -2 are equal at 2.12 eV from the valence band's edge, though their lowest states and its own aren't all on one kind of site.", "This In_Hf–N_O(-2) lies 0.68 eV above the lowest that was found at that charge, which lies on site 1 of O's 2 kinds (4 Hf at a mean 2.20 Å in the crystal). The level between the two charges' lowest states, which needs a change of site, is at 2.02 eV from the valence band's edge.", "In the search for starts this pair at -2 lay above its separated parts at every Fermi level, so there it isn't bound, and would last only while they can't move."]}, "run_times": ["HSE06 relaxation and search for lower electronic states in our DFT code, 4 runs (144 atoms): 32 to 48 s each on one H100.", "HSE06 in our DFT code: both charges' relaxations, the points of both curves, and the searches for lower electronic states (144 atoms): 310 s on one H100.", "HSE06 relaxation of the perfect supercell, and band edges in the primitive cell, in our DFT code (144 atoms): 19 s on one H200.", "HSE06 electron–phonon couplings with the band edges in our DFT code (144 atoms): 176 s on one H100.", "DD-r²SCAN in our DFT code: both charges' relaxations, the points of both curves, and the searches for lower electronic states (144 atoms): 324 s on one H100.", "DD-r²SCAN relaxation of the perfect supercell, and band edges in the primitive cell, in our DFT code (144 atoms): 17 s on one H200.", "HISS in our DFT code: both charges' relaxations, the points of both curves, and the searches for lower electronic states (144 atoms): 330 s on one H100.", "HISS relaxation of the perfect supercell, and band edges in the primitive cell, in our DFT code (144 atoms): 49 s on one H200.", "r²SCAN in our DFT code: both charges' relaxations, the points of both curves, and the searches for lower electronic states (144 atoms): 1,326 s on 32 vCPUs (AMD EPYC 9755).", "r²SCAN relaxation of the perfect supercell, and band edges in the primitive cell, in our DFT code (144 atoms): 20 s on 32 vCPUs (AMD EPYC)."]}